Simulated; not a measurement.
{"formula": "ScBO3", "space_group": "R-3c", "property": "point defect", "of": {"defect": "interstitial B"}, "method": {"name": "r²SCAN supercell at one k-point, searched from several starting structures in PBEsol, relaxed in VASP, given its energies by single points in our DFT code, corrected for its size, and set against HSE06's band edges", "program": "VASP 6.6.1 for the supercells' structures, with our DFT code for their energies, our DFT code for the band edges and the permittivity, and pydefect 0.10.1 for the correction", "known_error": "This sort of defect wasn't checked systematically, but donors' levels deeper than 0.1 eV were 0.4 eV from measured ones on average, and anion vacancies' 0.6 eV; formation energies were 0.5 eV off for Schottky and Frenkel pairs, nearly all in halides, and a like calculation of neutral oxygen vacancies was 0.8 eV off. All those tests but the oxygen vacancies' had VASP's energies for the supercells, and not our DFT code's. The cells weren't relaxed again in our DFT code, which would usually change the energies only slightly. A capture's relaxation and emission peak are more sensitive to that."}, "notes": ["The remaining notes are on the crystal's structure and ground state.", "The gap in r²SCAN is typically 20 to 30% too narrow, by our tests."], "caution": "Some of these results are doubtful; see the notes after them.", "values": {"host_band_gap_eV": 6.3, "stable_charges": null, "transition_levels": [{"charges": "+3/+1", "above_valence_band_eV": 3.74, "below_conduction_band_eV": 2.55}, {"charges": "+1/0", "above_valence_band_eV": null, "below_conduction_band_eV": null}, {"charges": "0/-1", "above_valence_band_eV": null, "below_conduction_band_eV": null}], "formation_energy_with_fermi_level_at_valence_band_top_eV": {"+3": -7.81, "+2": -3.19, "+1": -0.32, "0": null, "-1": 10.05}, "formation_energy_with_fermi_level_in_mid_gap_eV": 1.63, "growth_for_these_energies": {"favours_the_defect": "most", "chemical_potentials_from_elements_at_0_K_eV": {"B": -0.15}, "in_equilibrium_with": ["solid Sc₂O₃ from the Materials Project", "solid B₆O from the Materials Project"]}, "opposite_growth": {"chemical_potentials_from_elements_at_0_K_eV": {"B": -5.07}, "in_equilibrium_with": ["O₂ gas at 1000 K and 1 bar", "solid Sc₂O₃ from the Materials Project"], "adds_to_formation_energy_eV": 4.92}, "unpaired_electrons": {"+3": 0, "+1": 0, "0": null, "-1": 0}}, "structure": {"cell": {"a": 4.763, "c": 15.302}, "sites": [["Sc", "6b", 0, 0, 0], ["B", "6a", 0, 0, 0.25], ["O", "18e", 0.2893, 0, 0.25]], "relaxed_in": "r²SCAN", "starting_structure": "a measured one from the Crystallography Open Database"}, "ground_state": {"method": "r²SCAN", "program": "our DFT code", "energy_above_hull_meV_per_atom": 0, "magnetic_order": "none"}, "notes_on_the_results": {"notes": ["Charges from +3 to −1 were calculated, in a supercell of 80 atoms whose images lie 9.5 Å apart. There, at one mean-value k-point, away from Γ, VASP relaxed about 35 defect structures with PBEsol, and then, with r²SCAN, the best at each charge that the defect held. A relaxation stops, often at its first step in the second functional, once it is predicted to gain under 4 meV more in the first or 8 meV in the second, and that gain is counted. One that runs out of steps may have up to 50 meV left. The size correction (after Kumagai and Oba) uses a static permittivity of 12.6 to 13.4 by axis.", "Aligned by the mean electrostatic potential, HSE06's valence-band top lies 0.82 eV below r²SCAN's, and its conduction-band bottom 0.64 eV above r²SCAN's, whose gap is 4.84 eV with the supercell's settings. Unless it is said below, a deep level stays put while those edges move, so its depth changes by that edge's shift.", "The formation energies and levels are from single points in our DFT code with r²SCAN, at the same k-point, on the structures that VASP relaxed: the perfect cell's and the defect's at charges of +3, +2, +1, 0 and −1. The elements' energies are our DFT code's too, as the chemical potentials are. The structures, the spins, the orbitals that decide which states count and the relaxation that follows a capture are VASP's. So are r²SCAN's own gap and band edges above, and the energy by which the perfect crystal traps a carrier, which therefore compares only roughly with the energies here.", "The level (+3/+1) takes more than one electron at once (negative U), and there the charge +2 lies 0.88 eV higher.", "At a charge of +3, it has 3 O at 1.33 to 1.42 Å, and one B atom has moved 1.2 Å away from it. At a charge of +1, it has 2 O at 1.36 to 1.45 Å and 1 B at 1.60 Å. At a charge of 0, with one unpaired electron and 74% of the atoms' spin on two Sc and one B, it has 2 O at 1.38 to 1.48 Å and 1 B at 1.61 Å. At a charge of −1, it has 2 O at 1.45 to 1.53 Å and 1 B at 1.63 Å.", "From its element at 0 K, whatever else that would form, it costs 0.15 eV less.", "O₂ is taken as no richer than at 1000 K and 1 bar, and all else is at 0 K. With the Fermi level near enough to the valence-band top its energy is below zero, so it would form until it had pushed the Fermi level back.", "The charge 0 is stable by only 0.02 eV, which is within this method's error, so it may not be stable at all. Each charge's spin was chosen in PBEsol, at a k-point that splits degenerate levels, so a higher one may be the true one. Only its likeliest places were calculated, so a lower one may have been missed. Only the nearest neighbours are listed, so longer bonds may be left out. HSE06 often makes so wide a gap too narrow, by a few tenths of an eV or, in the widest, by over 2 eV, so levels may lie further from one edge or both than is given, and one just inside the true gap may be missed. The edges' error also passes into the formation energies of charged states, and of those with a shallow or localised carrier.", "The search started with this B in the crystal's open spaces, in a bond, and sharing a site with an atom of each element, though the outermost charges may have begun only in the open spaces. Where that left a charge with several likely forms, r²SCAN relaxed each, and chose among them. A lower form that none of the starts leads to isn't ruled out.", "At some charges this defect may be lower with a carrier that traps itself beside it, since such a trap wasn't sought at every charge. So the values that this is likeliest to change aren't given, and the others are for the structures that were found."]}, "run_times": {"this_property": ["Our DFT code, r²SCAN single point, 7 runs: from 5 s (10 atoms, 108 k-points) to 45 s (81 atoms, 1 k-point, spin-polarised) on 4 vCPUs, summing to 3.1 min.", "Our DFT code, HSE06 single point with band energies (10 atoms, 4×4×4 k-mesh, bands at 1 k-point): 11 s on 16 vCPUs (AMD EPYC).", "Our DFT code, r²SCAN single point with band energies (10 atoms, 196 k-points, bands at 4 k-points): 7 s on 4 vCPUs (AMD EPYC).", "Our DFT code, r²SCAN DFPT Γ-point phonons, permittivity and Born charges with their ground state (10 atoms, 108 k-points, further k-points of its own for the field's response): 11 s on 16 vCPUs (AMD EPYC).", "pydefect, finite-size charge corrections, 43 runs: 2 to 4 s each on 4 vCPUs, summing to 2.2 min.", "Its runs, timed or not, include those on the perfect crystal, and any on an element, but not those behind its hull of competing phases."]}}